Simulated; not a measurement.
{"step": "Ir(C2H4)* → Ir* + C2H4*", "face": "Ir(100)", "about": "Part of a network of reactions for the thermal atomic layer deposition of Ir on itself. The slab was cut from the crystal at rev-vdW-DF2's lattice (a = 3.859 Å), and is 7.7 Å thick, with its lowest 60% of atoms held. In rev-vdW-DF2 its surface energy is 22% above that of the lowest face that was tried, (111). In rev-vdW-DF2's tests of this slab with Cl, CO and an adatom, a finer k-mesh than the energies' moved an energy of adsorption by up to 0.009 eV (0.5%), a wider cell (where the site was the same) by 0.02 eV (0.9%), and more held layers by 0.06 eV (3.3%), where the percentages are of those energies' mean size. This face is as it was cut. A real clean Ir(100) takes on a denser, nearly hexagonal top layer, which many adsorbates undo, and which wasn't calculated.", "method": "Plane-wave PAW DFT in our DFT code. rev-vdW-DF2 made the structures and vibrations, from starts that learned potentials proposed, and r²SCAN+rVV10, optB88-vdW and RPBE are single points on those structures. optB88-vdW is close kin to rev-vdW-DF2, so their agreement shows little, and RPBE has no dispersion, so it binds large fragments too weakly. A star marks what is adsorbed. Each fragment is alone in its cell on a clean face, where a film that grows is crowded and rough. Energies are electronic, with no zero-point energy unless they say so. The slab is Ir80, with its lowest 48 atoms held, in a cell of 1.19 nm² by 25 Å, with a dipole correction. Its k-mesh is 2×2 shifted for structures and 3×3 shifted for energies, which are extrapolated from a Gaussian smearing of 0.2 eV. Each energy had a search for lower electronic states. rev-vdW-DF2's also tested for a magnet, and the other methods have spin only where it found one. Wavenumbers are with the slab held still, so by the reduced mass the stretch of a bond to one of its atoms is too low, by up to about half where that atom is much the lighter. Reactants and products are each at their lowest found, and apart, from runs that aren't among those timed here. Atoms count as bonded within 1.22 times the sum of their covalent radii plus 0.1 Å, and hollows of different stacking aren't told apart.", "search": "The learned potential PET-MAD began 32 scans, and refined the lowest, which it also tried at 24 other places. Another learned potential climbed from 32 copies of the lowest tops. DFT tried 3 of the lowest paths, and a lower one may exist. Moves between sites and conformers are taken to be faster than the step. One calculator jumped between all these structures, which is the likely cause of any warning on its trajectory's energy.", "known_errors": ["Against 15 barriers of small molecules on Ru, Rh, Ir and NiAl, derived from measurements (three are those of functionals that match molecular beams, one of them RPBE), the mean absolute error was 0.41 eV (46% of the mean size) in rev-vdW-DF2, 0.50 (55%) in r²SCAN+rVV10, 0.35 (39%) in optB88-vdW and 0.16 (18%) in RPBE. On average rev-vdW-DF2 put the 7 from the gas 0.56 eV (77%) too low, the 5 splittings on the surface 0.29 eV (31%) too low and the 3 recombinations 0.28 eV (22%) too high. In rev-vdW-DF2, 29 differences between them of over 0.2 eV (0.87 on average) were 58% off, and 86% had the right sign. So rev-vdW-DF2 missed our pass mark (0.2 eV and 25%, with differences under 50% off and 85% right in sign). RPBE met it. Trends between faces are barely tested. No measured case had a halogen, a precursor or a large ligand, or was on Mo or a silicide.", "In all 26 whole reactions that were checked against tabulated enthalpies (of metal halides, carbonyls and RuO₄), all four methods put the way from the gaseous precursor to the film too far uphill, by a mean 1.6 to 1.9 eV a molecule (47% to 57% of the mean size). Their spread doesn't show this error, and how it's shared among the steps is unknown.", "A random 162 steps were searched again on PET-MAD alone, about three times as hard and from another seed. In rev-vdW-DF2 its top was over 0.1 eV lower (about 14% of a typical barrier) in 24, and that much higher in 11. Only 10 of the lower ones were converged saddles that lead to the products, and those were at most 0.5 eV lower.", "As a test of the program alone, VASP made r²SCAN+rVV10 single points on the same structures for 1099 steps of smaller fragments without spin. Its barriers differed from our DFT code's by a mean 0.004 eV (0.6% of their mean size), and by at most 0.03."], "outcome": "The top is a saddle that was converged on DFT's forces, with a negative curvature along its mode. DFT relaxations from its two sides gave the structures before and after it. Those could stop at 0.05 eV/Å, so either may be a shelf and no true minimum. The Ir–C distance is already 2.74 Å in the minimum before this saddle, which is past what counts as a bond. ", "top_above_the_reactants_eV": {"r²SCAN+rVV10": 0.68, "RPBE": 1.0}, "reaction_energy_eV": {"rev-vdW-DF2": 0.26, "r²SCAN+rVV10": 0.28, "optB88-vdW": 0.24, "RPBE": 0.52, "range": "0.28 eV, 86% of their mean size (0.04 eV without RPBE)", "signs": "agree"}, "rates": {"about": "By transition-state theory, at kT/h over the highest in free energy of the top and the two sides, with no tunnelling, diffusion or count of equivalent paths. Where two fragments meet, a constant is per site, and is to be multiplied by both coverages. The adsorbate's atoms vibrate harmonically on a rigid slab, with imaginary modes and those under 50 cm⁻¹ raised to that, which understates the entropy of what is loosely bound.", "°C": [200, 300, 400], "forward": {"rev-vdW-DF2_zero_point_change_to_the_top_eV": -0.03, "rev-vdW-DF2_prefactor_over_the_top_at_300_°C_per_s": "1.3e+12", "log10_rate_constant_per_s": {"rev-vdW-DF2": [5.0, 6.3, 7.2], "r²SCAN+rVV10": [5.1, 6.4, 7.2], "optB88-vdW": [5.1, 6.3, 7.2], "RPBE": [1.7, 3.6, 4.8], "range": [3.4, 2.8, 2.4], "range_without_RPBE": [0.1, 0.1, 0.0]}}, "backward": {"rev-vdW-DF2_zero_point_change_to_the_top_eV": -0.01, "rev-vdW-DF2_prefactor_over_the_top_at_300_°C_per_s": "4.1e+12", "log10_rate_constant_per_s": {"rev-vdW-DF2": [8.1, 8.9, 9.5], "r²SCAN+rVV10": [8.5, 9.2, 9.7], "optB88-vdW": [7.9, 8.8, 9.4], "RPBE": [7.5, 8.5, 9.1], "range": [1.0, 0.7, 0.6], "range_without_RPBE": [0.6, 0.4, 0.3]}}}, "in_rev-vdW-DF2": {"apart": {"Ir(C2H4)*": "Ir to 4 Ir", "Ir*": "Ir to 4 Ir", "C2H4*": "C to 1 Ir (×2)"}, "along_the_path": {"before": {"eV_against_the_top_on_the_structures_mesh": -0.25, "parting_Ir1–C5_Å": 2.74, "bonded": "Ir to 4 Ir; C to 1 Ir (×2)"}, "top": {"eV_against_the_top_on_the_structures_mesh": 0.0, "parting_Ir1–C5_Å": 3.28, "bonded": "Ir to 4 Ir; C to 1 Ir; C to 2 Ir"}, "after": {"eV_against_the_top_on_the_structures_mesh": -0.46, "parting_Ir1–C5_Å": 4.93, "bonded": "Ir to 4 Ir; C to 1 Ir (×2)"}}, "at_the_top": {"bonds_to_the_slab_Å": {"Ir1–Ir(s)": [2.49, 2.54, 2.55, 2.61], "C2–Ir(s)": [2.11], "C5–Ir(s)": [2.43, 2.46]}, "own_bonds_Å": {"C2–H3": 1.09, "C2–H4": 1.09, "C2–C5": 1.46, "C5–H6": 1.09, "C5–H7": 1.1}, "bader_charge_e": -0.17, "bader_charges_e": {"Ir1": -0.1, "C2": -0.1, "H3": 0.05, "H4": 0.05, "C5": -0.15, "H6": 0.06, "H7": 0.03}, "work_function_eV": {"clean": 5.81, "with_it": 5.12}, "d_band_centre_of_the_bonded_atoms_when_clean_eV": -2.02, "largest_move_of_a_slab_atom_Å": 0.12, "wavenumbers_cm-1": "107i 89 100 110 136 151 274 472 646 783 876 888 985 1091 1184 1356 1414 2899 2994 3052 3076", "structure_Å": "Ir1 0.00 0.00 1.69; C2 -1.53 4.28 2.20; H3 -2.42 4.81 2.54; H4 -0.59 4.70 2.58; C5 -1.61 2.83 2.11; H6 -2.57 2.39 2.39; H7 -0.72 2.31 2.50; Ir(s) -1.48 -1.30 0.06; Ir(s) -1.49 1.45 0.12; Ir(s) 1.32 -1.34 0.06; Ir(s) 1.30 1.46 0.07; Ir(s) -1.46 4.21 0.09"}}, "run_times": ["a search for a fragment's poses with the learned potential PET-MAD (87 atoms): 1,195 s on 16 vCPUs (Intel Xeon).", "a search for a step's saddles with the learned potential PET-MAD (87 atoms): 2,699 s on 16 vCPUs (AMD EPYC).", "rev-vdW-DF2 search for a saddle and its ends in our DFT code, with the learned potential PET-MAD choosing the steps, 3 runs (87 atoms): 429 to 2,621 s each on 16 vCPUs (AMD EPYC, Intel Xeon).", "rev-vdW-DF2 relaxation of a slab in our DFT code (80 atoms): 58 s on 16 vCPUs (Intel Xeon).", "rev-vdW-DF2 single point on a slab in our DFT code, with a search for lower electronic states, 3 runs (80 to 87 atoms): 29 to 820 s each on 16 vCPUs (AMD EPYC, Intel Xeon).", "r²SCAN+rVV10 single point on a slab in our DFT code, with a search for lower electronic states, 2 runs (80 to 87 atoms): 193 to 435 s each on 16 vCPUs (AMD EPYC, Intel Xeon).", "optB88-vdW single point on a slab in our DFT code, with a search for lower electronic states, 2 runs (80 to 87 atoms): 49 to 136 s each on 16 vCPUs (AMD EPYC, Intel Xeon).", "RPBE single point on a slab in our DFT code, with a search for lower electronic states, 2 runs (80 to 87 atoms): 56 to 77 s each on 16 vCPUs (AMD EPYC).", "searches for saddles and their ends with a learned potential, and not DFT (87 atoms): 29 s on one shared H100.", "rev-vdW-DF2 force constants of an adsorbate by finite differences in our DFT code, 2 runs (87 atoms): 376 to 839 s each on 16 vCPUs (AMD EPYC)."]}